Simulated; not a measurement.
{"formula": "Y2AuGa2", "space_group": "C2/m", "property": "electric field gradients and quadrupole couplings", "method": {"name": "r²SCAN", "program": "dft", "known_error": "These runs use's own PAW data, which differ from the ground state's."}, "notes": ["The gradients are for atoms at rest. Vzz is the tensor's principal value of largest size. A coupling is the size of eQVzz/h, for the isotope's tabulated quadrupole moment Q (Stone, IAEA, INDC(NDS)-0833, 2021). A site's number counts its element's sites in the structure's order.", "Spin–orbit coupling is left out, which can move the gradients at and beside Au. In our tests it moved some heavy elements' by next to nothing, and Bi's in Bi₂Se₃ by over half."], "caution": "Some of these results are doubtful; see the notes after them.", "structure": {"cell": {"a": 10.63, "b": 4.398, "c": 10.575, "beta": 117.55}, "sites": [["Y", "4i", 0.0164, 0, 0.3302], ["Y", "4i", 0.186, 0, 0.1085], ["Au", "4i", 0.2724, 0, 0.6628], ["Ga", "4i", 0.3632, 0, 0.4426], ["Ga", "4i", 0.4732, 0, 0.1083]], "relaxed_in": "r²SCAN", "starting_structure": "a calculated one from the Alexandria database"}, "values": {"sites": {"Y1": {"Vzz_1e21_V_per_m2": 2.19, "asymmetry": 0.01}, "Y2": {"Vzz_1e21_V_per_m2": -2.26, "asymmetry": 0.89}, "Au": {"Vzz_1e21_V_per_m2": 22.4, "asymmetry": 0.17, "Vzz_axis": "at 85° to its shortest bond (to Ga)", "isotope": "197Au", "quadrupole_coupling_size_MHz": 297, "highest_NQR_line_MHz": 149}, "Ga1": {"Vzz_1e21_V_per_m2": 5.88, "asymmetry": 0.36, "isotope": "69Ga", "quadrupole_coupling_size_MHz": 24.3, "highest_NQR_line_MHz": 12.4}, "Ga2": {"Vzz_1e21_V_per_m2": 3.41, "asymmetry": 0.35, "isotope": "69Ga", "quadrupole_coupling_size_MHz": 14.1, "highest_NQR_line_MHz": 7.19}}}, "ground_state": {"method": "r²SCAN", "program": "dft", "energy_above_hull_meV_per_atom": 17, "magnetic_order": "none"}, "notes_on_the_results": {"notes": ["By Löwdin's projections in the DFT code, Au's d orbitals hold 9.51 electrons, and dxy + dx²−y² − (dxz + dyz)/2 − dz² is −0.03, with z along the axis of Vzz. These counts move charge from anions to cations, so they compare only between sites with like neighbours, and to about 0.03 electron. A positive imbalance makes Vzz more positive, but uneven p orbitals, which aren't counted, often outweigh it.", "The gradient at Au is less sure than the known error says. Those of linear gold(I) were 11 to 38% too small, and those of square-planar gold(III) up to 1.9 mm/s off, most of all where the measured one is near zero.", "At Y1, Y2, Ga1 and Ga2, a coarser mesh of k-points may change the gradient by up to a quarter, or by 0.04 × 10²¹ V/m² where it is small.", "Where the asymmetry is near 1, Vzz's sign and axis say little."]}, "run_times": {"this_property": ["r²SCAN single point with electric field gradients (10 atoms, 2,304 k-points): 2.6 min on 16 vCPUs (Intel Xeon).", "r²SCAN single point with electric field gradients on a coarser k-mesh as a check (10 atoms, 960 k-points): 89 s on 4 vCPUs (Intel Xeon).", "r²SCAN single point (10 atoms, 480 k-points): 19 s on 16 vCPUs (AMD EPYC).", "Together these used 52 vCPU-minutes."]}}